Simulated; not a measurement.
{"formula": "PbO", "space_group": "Pbcm", "property": "spin–orbit splittings at the band edges", "method": {"name": "r²SCAN with spin–orbit coupling", "program": "dft", "known_error": "In our tests on 11 semiconductors with no atom heavier than tellurium, r²SCAN's split-off energies were typically 5% under the measured ones (in Carrier and Wei, arXiv:cond-mat/0403409), while its gaps are usually too narrow, and its spin splittings have had only one test against measurement (Sakano et al., arXiv:1205.3005)."}, "notes": ["The bands, and so the gap, were made self-consistent with spin–orbit coupling, with no atom moved.", "The crystal has an inversion, which with time reversal keeps every level twofold, so no band's spins are split.", "Coordinates of k are in the reciprocal axes of the conventional cell.", "The remaining notes are on the crystal's structure and ground state.", "The gap in r²SCAN+rVV10 is typically 20 to 30% too narrow, by our tests.", "With spin–orbit coupling a gap in r²SCAN+rVV10 is usually too narrow, so it needn't be nearer the real one than the gap without."], "values": {"r²SCAN_gap_without_the_coupling_eV": 2.46, "r²SCAN_gap_with_the_coupling_eV": 2.35, "valence_top_at": "Γ", "conduction_bottom_at": "near k = (0.5, 0.43, 0.36)", "valence_spin_splitting_meV": 0, "valence_spin_splitting_coefficient_α_eV_Å": 0, "conduction_spin_splitting_meV": 0, "conduction_spin_splitting_coefficient_α_eV_Å": 0}, "measured": ["The measured band gap is 2.7 eV, at an unstated temperature, taken here to be of the form with space group Pbcm (quoted by Perry and Wilkinson, Applied Physics A, 2007).", "A measured gap includes the effects of vibrations and of spin–orbit coupling, which usually narrow it, and an optical one is lower again by the exciton's binding. Where the gap is indirect, a value that isn't said to be direct or indirect may be the lowest direct gap.", "Measured: band gap 2.8 eV (massicot (β), approximate value).", "Measured: band gap 2.7 eV (orthorhombic, indirect)."], "structure": {"cell": {"a": 5.93, "b": 5.508, "c": 4.706}, "sites": [["Pb", "4d", 0.2298, 0.0109, 0.25], ["O", "4d", 0.133, 0.407, 0.25]], "relaxed_in": "r²SCAN+rVV10", "starting_structure": "a measured one from the Crystallography Open Database"}, "ground_state": {"method": "r²SCAN+rVV10", "program": "dft", "energy_above_hull_meV_per_atom": 0, "magnetic_order": "none"}, "notes_on_the_results": {"notes": ["Without the coupling, neither edge is a threefold level that lies clear of the other bands, so no split-off energy is given."]}, "run_times": {"this_property": ["r²SCAN single point, 2 runs (8 atoms): 4 s (72 k-points) and 13 s (240 k-points) on 4 vCPUs (Intel Xeon).", "r²SCAN single point with band energies, 4 runs (8 atoms, 72 k-points): from 6 s (bands at 36 k-points) to 13 s (bands at 49 k-points) on 4 vCPUs, summing to 42 s.", "r²SCAN+SOC single point with band energies (8 atoms, 72 k-points, with a search for the band edges): 48 s on 16 vCPUs (AMD EPYC).", "Together these used 17 vCPU-minutes."]}}